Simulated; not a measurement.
{"formula": "MnNiRhGe", "space_group": "I-4m2", "property": "Bader charges", "method": {"name": "r²SCAN, with Bader's analysis of the density", "program": "our DFT code", "known_error": "In our tests on over 100 crystals, our DFT code's and VASP's mean charges of an element differed by 0.01 e in the median, and by about 0.3 e at most, in perchlorates, where our DFT code's match a calculation with all the electrons."}, "notes": ["A Bader charge is not an oxidation state: in a salt it's usually smaller, and in an alloy it also counts how the atoms share the space.", "Our own script averages the atoms' charges, and gives any maximum of the density on a bond between two like atoms of a non-metal or metalloid to those atoms.", "Electrons between the atoms, as in an electride, count as an atom's unless the density has a maximum there.", "The remaining notes are on the crystal's structure and ground state.", "r²SCAN can give a metal moments that are too large, or that the real one lacks, and can choose the wrong order."], "structure": {"cell": {"a": 3.888, "c": 6.846}, "sites": [["Mn", "2a", 0, 0, 0], ["Ni", "2c", 0, 0.5, 0.25], ["Rh", "2d", 0, 0.5, 0.75], ["Ge", "2b", 0, 0, 0.5]], "relaxed_in": "r²SCAN", "starting_structure": "a calculated one from the Alexandria database"}, "values": {"mean_charges_e": {"Mn": 0.79, "Ni": -0.13, "Rh": -0.73, "Ge": 0.07}, "mean_basin_volumes_Å3": {"Mn": 10.1, "Ni": 11.7, "Rh": 16.2, "Ge": 13.7}}, "ground_state": {"method": "r²SCAN", "program": "our DFT code", "energy_above_hull_meV_per_atom": 38, "magnetic_order": "ferromagnetic"}, "run_times": {"this_property": ["Our DFT code, r²SCAN single point with Bader charges (4 atoms, 4,608 k-points, spin-polarised): 2.1 min on 4 vCPUs (AMD EPYC)."]}}